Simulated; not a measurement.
{"formula": "W0.5Mo0.5B", "space_group": "I4_1/amd", "property": "random alloy", "of": {"alloy": "W1-xMoxB", "x": 0.5}, "method": {"name": "r²SCAN on a special quasirandom cell of 64 atoms, at 0 K and without the entropy of mixing", "program": "The DFT code, and icet 4.0 for the arrangement", "known_error": "We have no test on such alloys, and in our tests on eight alloys of two metals, the mixing energy missed the measured or fitted one by 17 meV per atom on average, and by 48 in Cu–Au."}, "notes": ["Neither end member was found to have moments, and the cell was calculated without spin.", "The formation energy is relative to bcc Mo, bcc W and α-rhombohedral B."], "values": {"mixing_energy_meV_per_atom": -6.7, "interaction_parameter_eV_per_shared_site": -0.054, "formation_energy_eV_per_atom": -0.459, "density_g_per_cm3": 12.13, "volume_Å3_per_atom": 10.31, "volume_above_vegards_law_percent": 0.0}, "structure": {"origin_choice": 2, "cell": {"a": 3.123, "c": 16.919}, "sites": [[{"W": 0.5, "Mo": 0.5}, "8e", 0, 0.25, 0.0719], ["B", "8e", 0, 0.25, 0.2192]], "relaxed_in": "r²SCAN", "starting_structure": "one between the relaxed WB and MoB, both begun in the structure of WB, which is a measured one from the Crystallography Open Database"}, "ground_state": {"method": "r²SCAN", "program": "dft", "energy_above_hull_meV_per_atom": 0}, "notes_on_the_results": {"notes": ["Among measured and predicted phases the hull is of WMo3B4 (Imm2) and W3MoB4 (Imm2), and lies 4 meV per atom below the end members in this structure, from which the mixing energy is taken. The alloy lies below that hull.", "The mixing energy takes the end members on the cell's own k-points, and would be −7.1 meV per atom with them on their usual meshes. In our tests on small cells of metals, the k-points left errors of up to 4 meV per atom in the mixing energy.", "The structure is the supercell's average, in WB's symmetry, and the atoms lie up to 0.01 Å from its sites. A learned potential took the relaxation's first steps, and DFT finished it.", "Another structure of this formula, one from OQMD in space group I4_1md, lies 1 meV per atom above the crystal, which counts as a tie, and has nearly the same volume."]}, "run_times": {"this_property": ["r²SCAN single point, 12 runs (8 atoms): from 6 s (100 k-points, spin-polarised) to 36 s (512 k-points, spin-polarised, light settings) on 4 vCPUs, summing to 3.2 min.", "r²SCAN single point (64 atoms, 150 k-points): 4.3 min on 16 vCPUs (AMD EPYC).", "r²SCAN relaxation, 2 runs (8 atoms, 576 k-points): 10 s (5 steps) and 29 s (7 steps) on 4 vCPUs.", "r²SCAN relaxation (64 atoms, 72 k-points, 5 steps): 8.5 min on 16 vCPUs (AMD EPYC).", "r²SCAN single point with band energies, 2 runs (8 atoms, 675 k-points, bands at 255 k-points): 11 to 14 s each on 4 vCPUs (Intel Xeon).", "r²SCAN single point with density of states (8 atoms, 243 k-points, 1,944-point k-mesh for the density of states): 5 s on 4 vCPUs (Intel Xeon).", "r²SCAN+SOC single point with density of states (8 atoms, 243 k-points, 1,944-point k-mesh for the density of states): 17 s on 16 vCPUs (Intel Xeon).", "The learned potential PET-MAD, first guess at the structure, which DFT may not use (8 atoms): 8 s on 4 vCPUs (AMD EPYC).", "The learned potential PET-MAD, relaxations of the shaken end members, with the choice of their supercell (64 atoms): 22 s on 4 vCPUs (Intel Xeon).", "icet and the learned potential PET-MAD, search for a special quasirandom structure, and its relaxation to start DFT from (64 atoms): 28 s on 4 vCPUs (Intel Xeon).", "Together these used 3.8 vCPU-hours.", "Of these, the runs added for a random alloy's supercell (methods run: r²SCAN, a learned potential) used 3.8 vCPU-hours.", "A calculation may also rest on runs that weren't added for it.", "Its runs, timed or not, include those on its pure end members."]}}